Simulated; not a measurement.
{"formula": "TiTa3Nb6", "space_group": "P2_1/m", "property": "plasma frequency and Fermi velocity", "method": {"name": "r²SCAN", "program": "The DFT code and BoltzTraP2 26.3.1", "known_error": "In our tests on 28 metals, its plasma frequencies missed the measured ones by 13% in the median and were mostly too high, most of all in the magnets Fe and FeSn, at 1.7 and 2.6 times the measured."}, "notes": ["The sums over the Fermi surface are at 300 K, without spin–orbit coupling. The plasma frequency is Drude's, unscreened. All electrons are taken to have one mean free path λ, which isn't calculated. Correlations that make electrons heavier are left out.", "These are the figures of the magnetic order that is given, and can change much with that order."], "caution": "Some of these results are doubtful; see the notes after them.", "structure": {"cell": {"a": 8.109, "b": 4.667, "c": 9.867, "beta": 106.13}, "sites": [["Ti", "2e", 0.0452, 0.25, 0.404], ["Ta", "2e", 0.2544, 0.25, 0.9988], ["Ta", "2e", 0.4434, 0.25, 0.5976], ["Ta", "2e", 0.6548, 0.25, 0.2021], ["Nb", "2e", 0.149, 0.25, 0.7023], ["Nb", "2e", 0.3507, 0.25, 0.3002], ["Nb", "2e", 0.5494, 0.25, 0.8972], ["Nb", "2e", 0.7485, 0.25, 0.5042], ["Nb", "2e", 0.8509, 0.25, 0.7991], ["Nb", "2e", 0.9513, 0.25, 0.0976]], "relaxed_in": "r²SCAN", "starting_structure": "a calculated one from the Alexandria database"}, "values": {"plasma_frequency_eV": 4.15, "rms_fermi_velocity_1e5_m_per_s": 2.94, "resistivity_times_mean_free_path_1e-16_ohm_m2": 9.79, "lowest_plasma_frequency_eV": 3.85, "highest_plasma_frequency_eV": 4.55, "resistivity_times_mean_free_path_along_best_axis_1e-16_ohm_m2": 9.36, "resistivity_times_mean_free_path_along_worst_axis_1e-16_ohm_m2": 10.3}, "ground_state": {"method": "r²SCAN", "program": "dft", "energy_above_hull_meV_per_atom": 24, "magnetic_order": "antiferromagnetic", "kind_of_order_is_decided_in_this_method": false}, "notes_on_the_results": {"notes": ["The plasma frequency is 4.55 eV at 5° from the normal to the ab plane, 4.02 at 5° from a and 3.85 along b, with a root mean square of 4.15. On their own k-mesh, these sums have 1.37 states per eV and atom at the Fermi level.", "The resistivity times λ is 9.36 × 10⁻¹⁶ Ω m² at 2° from the normal to the ab plane, 9.74 at 2° from a and 10.3 along b, with a harmonic mean of 9.79.", "These figures aren't quite converged: between the two densest k-meshes that were used, the lowest, the middle and the highest plasma frequency differ by 0.24, 0.16 and 0.22 eV, and their root mean square by 5%.", "A check of the slopes at some points suggests that the interpolation makes the plasma frequency about 4% too low.", "The remaining notes are on the crystal's structure and ground state.", "The magnetic order is undecided, since the lowest states are too close to rank with confidence. DFT often gives a metal weak moments that the real one lacks, so this one's may not be real."]}, "run_times": {"this_property": ["r²SCAN single point with band energies, 48 runs (20 atoms, 240 k-points, spin-polarised): from 1.9 min (bands at 63 k-points) to 9.5 min (bands at 352 k-points) on 16 vCPUs, summing to 3.0 h.", "BoltzTraP2, band interpolation and Boltzmann transport, 4 runs (20 atoms, 46 bands): from 6 s (63 irreducible k-points) to 20 s (1,199 irreducible k-points) on 4 vCPUs (AMD EPYC), summing to 43 s.", "BoltzTraP2, band interpolation and Boltzmann transport, 2 runs (20 atoms, 46 bands): 39 s (3,219 irreducible k-points) and 4.7 min (9,160 irreducible k-points) on 32 vCPUs (Intel Xeon).", "Together these used 51 vCPU-hours."]}}